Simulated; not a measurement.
{"defect": "a dangling bond on Si, backed by three O", "passivant": "F", "place": "4.6 Å into the amorphous SiO₂ from interface 1, the Si face, (0001), of 4H-SiC under SiO₂", "stack": "SiO₂ on the polar faces of 4H-SiC", "series": ["one dangling bond's passivants (at H189, a dangling bond on Si, backed by three O) in a stack of SiO₂ on the polar faces of 4H-SiC, by the passivant", "F on the dangling bonds in a stack of SiO₂ on the polar faces of 4H-SiC"], "model": "The clean cell has 282 atoms and is 11.1 × 11.1 Å in the plane. It repeats 15 Å of 4H-SiC and 11 Å of amorphous SiO₂, with no vacuum. In the plane the 4H-SiC has r²SCAN's lattice constant (a = 3.078 Å). The film is one small, fully bonded network of about 2.2 g/cm³, which stands in for the glass. Interface 1 has 11 Si–O bonds to the film, with one C adatom on three Si. Interface 2 has eight C–Si and three C–O bonds to the film. The cell is one of 48 networks that were annealed by switching bonds under a model of springs, with eight H atoms on chosen sorts of site. The learned potential PET-MAD relaxed the lowest, and r²SCAN chose among eight for a low energy, a clean gap, a small field in the channel and a usual density. The cell was aged until 47 anneals and pushes with PET-MAD proposed nothing that r²SCAN put 0.01 eV lower. r²SCAN then relaxed its atoms and its period. A real interface has many local structures, and this is only one.", "method": "Plane-wave PAW DFT in our DFT code, with waves that fade out about a cutoff of 510 eV and end at 561, the one k-point (¼, ¼, ¼) and 0.01 eV of Gaussian smearing. The meta-GGA r²SCAN and the screened hybrid HSE06 each relaxed all the atoms, at a fixed lattice. The learned potential PET-MAD, which knows no charge, relaxed 12 starts of the bare defect and 40 with the passivant, and proposed their forms. Rough neutral single points, and then the relaxed states' orbitals, suggested which charges could be stable with the Fermi level between about -1.6 and 4.7 eV on HSE06's scale below. No charge past ±4 was tried, nor past ±2 in a cell that differs from the clean one only by an O atom or an added H. r²SCAN relaxed the likeliest forms, and any that were built by rule, with the charge +1, 0 or −1 when bare and 0 with the passivant. In each charge that the passivated one held, it also relaxed any new form among the lowest two that another learned potential found from those forms and 32 or more distortions. For the passivated defect that search had two rounds, whose starts and forms are counted together, repeats included. The second had more and other distortions, and handed up to twice as many forms to r²SCAN. HSE06 relaxed the lowest of them, and further starts. Each charge's lowest state was then solved again with a free spin and a search for lower electronic states. A charge counts only if it stays at the defect, and its periodic images are removed by this study's own solution of Komsa and Pasquarello's model for layered dielectrics. The single points are only of the charges that HSE06 holds. So small a cell can't show a shallow level. A layer's band edges are calculated apart, in the same functional on a k-mesh, and lined up by the potential at its inner atoms. They are the bulk material's, and lack a thin layer's confinement, though a monolayer's are those of the lone sheet. A crystal's have r²SCAN's shift from spin–orbit coupling, which nothing else has, and a glass's lie in the tails of its bands. No energy has vibrations or temperature.", "known_errors": "Against 10 measured activation energies of H₂'s reaction with dangling bonds and of the H's loss, with zero-point terms, HSE06 was 0.35 eV off on average (16% of their size). That missed our marks, but beat predicting no change between like cases. The others' mean misses were: HISS 0.36 eV (17%), r²SCAN 0.39 eV (18%). At the Si and Ge of a channel, its barriers counted from H₂ in the gas were on average 0.33 eV too low (21%), and its energies to free an H atom 0.48 eV too high (18%). Some of the measured barriers count from H₂ dissolved in the oxide, which could move that first error by 0.1 eV (6%) either way. Those are all in Si, SiGe, SiC or SiO₂, and no other material's, passivant's or step's energy was checked. r²SCAN's anharmonic X–H stretches were on average 2.6% from 12 measured ones, some of them on free surfaces. That failed our check, as it did no better between like cases than predicting no change. Against 10 measured levels of dangling bonds at Si and SiC under SiO₂, HSE06 was 0.58 eV off on average (28% of the gap). That failed our check, as it did no better between like cases than predicting no change. On Si its +1/0 levels were on average 0.31 eV too low (28%), and its 0/−1 levels 0.13 eV too high (12%). On SiC those of a C adatom over a second-layer C, which may not be the measured centre, were 2.01 eV too high (62%). On the hollow site, which was tried afterwards, its +1/0 level was 0.43 eV too low (13%), and its 0/−1 level 0.92 eV too high (28%). Against 46 measured levels of main-group defects in bulk crystals, placed in the middle of such stacks' channels, HSE06 gave a value for 43, and was 0.13 eV off on average (7% of the gap). That missed our marks, but beat predicting no change between like cases. Against 24 measured levels of transition metals placed likewise, HSE06 was 0.18 eV off on average (13% of the gap). That passed our check. Against 9 measured levels in insulators, which are less surely assigned, HSE06 gave a value for 7, and was 0.54 eV off on average (8% of the insulator's calculated gap), mostly too low. That missed our marks, but beat predicting no change between like cases. Against 36 measured valence offsets at insulators, HSE06 was 0.73 eV off on average (36% of their size), mostly too low. That missed our marks, but beat predicting no change between like cases. HSE06's isotropic hyperfine couplings were a median of 22% from 9 measured ones. That missed our marks, but beat predicting no change between like cases. This stack's HSE06 barrier for holes from 4H-SiC into amorphous SiO₂, at its (0001) face, is 0.64 eV (23%) under the median of 4 laboratories' measurements, which span 1.1 eV. This stack's HSE06 barrier for electrons from the valence edge of 4H-SiC into amorphous SiO₂, at its (0001) face, is 0.72 eV (12%) under one laboratory's measurement. A 4×4 k-mesh moved r²SCAN's formation energies of seven defects by up to 0.03 eV (about 1%) in a stack on Si that is 12 Å wide, and a Si vacancy's by 0.18 eV (about 5%) in one of 11 Å. The search for forms had one round unless the method says two, and it can miss a lower one, above all in a glass. After one round, a harder search put some charge over 0.1 eV lower in r²SCAN in 18 of 70 random defects, by 0.55 eV on average (19% of those formation energies) and up to 1.3. After two, a third round did so in 8 of 50 others, by 0.47 eV on average (23% of those formation energies) and up to 1.0. A state with fewer than two unpaired electrons had our DFT code's light search for lower electronic states, and its standard one lowered none of 180 such states. In 139 defects, VASP's r²SCAN levels on the same structures differed by 0.02 eV on average (0.8% of the first layer's HSE06 gap). In 73 cases drawn at random, a wider search from another seed found a passivated form over 0.1 eV lower in r²SCAN for 21, by up to 3.44 eV (74% of its binding energy). In 69 cases, VASP's r²SCAN binding energy on the same structures differed by 0.03 eV on average (0.5%).", "notes": ["The stack was built round an H atom at this site, so a larger passivant may have less room than one that was there as the insulator grew.", "In each charge the search preferred forms in which the passivant stays as a cap on that atom. One with other bonds can be lower.", "The lone interstitial: In HSE06's charge 0 it brings the new bond Si203–F283. In HSE06's charge −1 it brings the new bond Si203–F283. ", "Bare: The defect may have further levels in its own layer's wider gap, since a charge whose orbital lies in the bands of 4H-SiC can't be kept on it here.", "With the passivant: No other charge was run, as no form had an orbital at the defect that could take one in that range. This cell can't show a shallow level.", "With the passivant: The defect may have further levels in its own layer's wider gap, since a charge whose orbital lies in the bands of 4H-SiC can't be kept on it here."], "conventions": "Edges, levels and orbitals count from each functional's own valence edge of 4H-SiC, where that layer comes nearest to the bare defect, though a lone interstitial inside that layer counts from the edge at its own place. A built-in field makes that edge vary with depth, which moves any energy that changes the charge. A binding energy is what it takes to remove the passivant, and a reaction energy is negative where passivation gives energy off. An energy at an edge or at mid-gap has the Fermi level there in 4H-SiC, and each defect in its lowest held charge. Atoms keep their numbers in the clean stack, added ones follow those, and z runs across the layers. Each near atom is at its periodic image nearest the defect, so a bond may cross the cell's edge. An IAO charge is an atom's charge in our DFT code's intrinsic atomic orbitals.", "band_edges_eV": {"HSE06": {"4H-SiC": {"valence": 0.0, "conduction": 3.13}, "amorphous SiO₂": {"valence": -2.35, "conduction": 5.12}}, "HISS": {"4H-SiC": {"valence": 0.0, "conduction": 3.67}, "amorphous SiO₂": {"valence": -2.7, "conduction": 5.84}}, "TASK": {"4H-SiC": {"valence": 0.0, "conduction": 2.96}, "amorphous SiO₂": {"valence": -2.17, "conduction": 6.33}}, "r²SCAN": {"4H-SiC": {"valence": 0.0, "conduction": 2.6}, "amorphous SiO₂": {"valence": -1.92, "conduction": 4.44}}, "G₀W₀ from HSE06, in the bulk crystal, on HSE06's scale, with no like correction to the defect's levels": {"known_error": "G₀W₀'s edges aren't shown to be better than the hybrids'. It has no vertex terms or vibrations, its gap of Si is 1.41 eV, or 26% over the 1.12 measured at room temperature, and a start from r²SCAN made seven crystals' gaps 6 to 15% narrower.", "4H-SiC": {"valence": -0.68, "conduction": 3.01}}}, "binding_energy_eV": {"against a free F atom": {"with both in charge 0": {"HSE06": 6.89, "HISS": 7.05, "r²SCAN": 7.04}, "at the valence edge": {"HSE06": 4.83, "HISS": 4.64, "r²SCAN": 5.55}, "at mid-gap": {"HSE06": 6.4, "HISS": 6.47, "r²SCAN": 6.85}, "at the conduction edge": {"HSE06": 6.87, "HISS": 7.0, "r²SCAN": 7.04}}, "against interstitial F, as found at one place 3.2 Å into the amorphous SiO₂": {"at the valence edge, where HSE06 gives that the charge 0": {"HSE06": 4.26, "r²SCAN": 4.42}, "at mid-gap, where HSE06 gives that the charge −1": {"HSE06": 4.43, "r²SCAN": 4.42}, "at the conduction edge, where HSE06 gives that the charge −1": {"HSE06": 3.33, "r²SCAN": 3.32}}}, "reaction_energy_at_mid-gap_eV": {"exchanging atoms with F₂ molecules": {"HSE06": -5.62, "HISS": -5.82, "r²SCAN": -5.99}, "from HF, giving off 1/2 H₂": {"HSE06": -2.72, "HISS": -2.78, "r²SCAN": -3.17}}, "effect on the gap of 4H-SiC": {"bare, it has a deep level in the gap; with the passivant, it is neutral across the gap": ["HSE06", "HISS", "r²SCAN"]}, "lowest_held_charges_as_the_Fermi_level_rises_through_that_gap": {"bare": {"HSE06": ["+1", "0", "−1"], "HISS": ["+1", "0", "−1"], "TASK": ["+1", "0"], "r²SCAN": ["+1", "0"]}, "passivated": {"HSE06": ["0"], "HISS": ["0"], "r²SCAN": ["0"]}}, "charge_transition_levels_eV": {"bare": {"+1/0": {"HSE06": 2.06, "HISS": 2.41, "TASK": 1.52, "r²SCAN": 1.5}, "0/−1": {"HSE06": 3.11, "HISS": 3.63, "TASK": 3.08, "r²SCAN": 2.72}}, "passivated": "No deep level was found."}, "agreement_of_the_functionals": {"spread_of_the_binding_energy_at_mid-gap": "0.45 eV, or 7% of HSE06's binding energy", "all_give_the_reaction_with_the_elements_one_sign": true, "all_give_one_effect_on_the_gap": true}, "bare_at_mid-gap_in_HSE06": [{"charge": "+1", "net_spin_moment_mu_B": 0, "atoms": [{"atom": "Si188", "bonds_angstrom": {"O274": 1.558, "O224": 1.594, "O276": 1.622, "O244": 1.756}, "bond_angles_degrees": [87.5, 101.1, 113.5, 114.1, 117.6, 117.8], "iao_charge": 1.84, "iao_charge_in_the_clean_stack": 1.55}], "new_bonds_angstrom": {"Si188–O244": 1.76}, "largest_move_of_a_host_atom_angstrom": {"within 5 Å": 0.95, "beyond": 0.1}, "included_correction_for_periodic_images_eV": 0.2}], "passivated_in_HSE06": [{"charge": "0", "net_spin_moment_mu_B": 0, "atoms": [{"atom": "F283", "bonds_angstrom": {"Si188": 1.568}, "iao_charge": -0.53}, {"atom": "Si188", "bonds_angstrom": {"F283": 1.568, "O274": 1.595, "O276": 1.605, "O224": 1.641}, "bond_angles_degrees": [107.0, 108.4, 109.1, 109.7, 110.7, 111.8], "iao_charge": 1.9, "iao_charge_in_the_clean_stack": 1.55}], "new_bonds_angstrom": {"Si188–F283": 1.57}, "largest_move_of_a_host_atom_angstrom": {"within 5 Å": 0.04, "beyond": 0.02}, "included_correction_for_periodic_images_eV": 0.0, "near_atoms_angstrom": {"F283": [-0.56, 0.49, 0.26], "Si188": [0.56, -0.49, -0.26], "O276": [1.88, -0.27, 0.62], "O274": [0.11, -2.01, -0.08], "O224": [0.9, -0.22, -1.84], "O248": [-1.48, -0.95, -2.12], "O245": [1.44, 2.58, -0.48], "Si205": [-0.17, -0.59, -2.99], "O235": [-0.81, 2.72, -1.73], "O259": [-2.92, -0.86, 1.38], "Si203": [3.36, -0.42, -0.02], "Si199": [-0.81, -3.28, -0.36], "Si218": [0.23, 3.58, -0.87], "O247": [3.6, 0.99, -0.79], "Si211": [-2.95, -0.36, -2.41], "Si193": [-3.47, -1.78, 0.15], "O244": [3.37, -1.71, -0.99], "O264": [-2.89, 1.25, -2.42], "O254": [-0.47, 4.07, 0.49]}}], "run_times": ["r²SCAN relaxation in our DFT code, 20 runs (281 to 283 atoms): 48 to 1,543 s each on 16 vCPUs (AMD EPYC, Intel Xeon, Intel Xeon 6975P-C).", "search of the defect's forms with the learned potential PET-MAD, 5 runs (281 to 283 atoms): 264 to 644 s each on 16 vCPUs (AMD EPYC, Intel Xeon).", "r²SCAN single point with a search for lower states in our DFT code, 6 runs (281 to 283 atoms): 100 to 259 s each on 16 vCPUs (AMD EPYC, AMD EPYC 9755).", "r²SCAN rough single points on the proposed forms in our DFT code, 10 runs (281 to 283 atoms): 61 to 144 s each on 16 vCPUs (AMD EPYC, Intel Xeon, Intel Xeon 6975P-C).", "HSE06 relaxation in our DFT code, 5 runs (282 to 283 atoms): 221 to 4,913 s each on 16 vCPUs (AMD EPYC, AMD EPYC 9755, Intel Xeon, Intel Xeon 6975P-C).", "HSE06 single point with a search for lower states in our DFT code, 4 runs (281 to 282 atoms): 29 to 39 s each on one H200.", "HSE06 relaxation in our DFT code, 3 runs (281 atoms): 17 to 24 s each on one H200.", "HISS single point with a search for lower states in our DFT code, 4 runs (281 to 282 atoms): 45 to 70 s each on one H200.", "TASK single point with a search for lower states in our DFT code, 4 runs (281 to 282 atoms): 84 to 143 s each on 16 vCPUs (AMD EPYC).", "relaxations with a learned potential, and not DFT, 4 runs (282 to 283 atoms): 8 to 17 s each on one shared H100.", "HSE06 single point with a search for lower states in our DFT code, 3 runs (282 to 283 atoms): 636 to 952 s each on 32 vCPUs (AMD EPYC, Intel Xeon).", "HISS single point with a search for lower states in our DFT code (282 atoms): 617 s on 32 vCPUs (Intel Xeon)."]}